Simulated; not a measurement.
{"formula": "SnBiAs", "space_group": "C2/m", "property": "relaxed structure and formation energy", "method": {"name": "r²SCAN+rVV10", "program": "dft", "known_error": "On layered crystals in our tests, it missed measured formation enthalpies by 0.08 eV per atom and volumes by 1.9% on average. Its competing phases and elements may have used any of our builds. Put on one zero, their energies agreed within 0.13 meV per atom in nine of ten, but about one magnetic run in fifty ended in another state."}, "notes": ["DFT took every step of the relaxation. No distortion of lower symmetry was looked for, except any that an order of spins or orbitals brings, so the crystal may be unstable against one.", "The values with spin–orbit coupling rest on a further run, with no atom moved. All the others leave it out.", "The hull is built from a list of measured and predicted phases of these elements, in the same method. Most of those were relaxed by a learned potential and then loosely by DFT, which in a few left the potential's cell as it was.", "Without spin–orbit coupling, which lowers free atoms of Tl, Pb, Bi and Po, the cohesive energy is too high.", "The states at the Fermi level are averaged over about 0.1 eV.", "Our list of phases has no other structure of this formula, so none was compared."], "caution": "Some of these results are doubtful; see the notes after them.", "structure": {"cell": {"a": 7.031, "b": 4.023, "c": 12.209, "beta": 85.85}, "sites": [["Sn", "4i", 0.1817, 0, 0.4014], ["Bi", "4i", 0.1522, 0, 0.0813], ["As", "4i", 0.5271, 0, 0.2905]], "relaxed_in": "r²SCAN+rVV10", "before_relaxation": {"source": "a calculated one from the Alexandria database", "space_group": "C2/m", "cell": {"a": 7.076, "b": 4.108, "c": 12.145, "beta": 92.83}, "sites": [["Sn", "4i", 0.1642, 0, 0.3993], ["Bi", "4i", 0.1784, 0, 0.0845], ["As", "4i", 0.4888, 0, 0.2838]]}}, "values": {"formation_energy_eV_per_atom": 0.032, "energy_above_hull_meV_per_atom": 95, "cohesive_energy_eV_per_atom": 2.99, "band_gap_eV": 0.0, "states_at_fermi_level_per_eV_per_atom": 0.48, "unenhanced_sommerfeld_coefficient_mJ_per_K2_per_mol_of_atoms": 1.13, "density_g_per_cm3": 7.76, "volume_Å3_per_atom": 28.7, "magnetic_order": "none", "formation_energy_with_spin_orbit_eV_per_atom": 0.026, "band_gap_with_spin_orbit_eV": 0.0, "states_at_fermi_level_with_spin_orbit_per_eV_per_atom": 0.42, "dimensions_of_bonding": 2, "is_polar": false, "nearest_neighbours_Å": {"Sn–As": 2.69, "Bi–Bi": 3.02}, "neighbours": {"Sn": "3 As (1 at 2.69 and 2 at 2.70 Å) and 3 Sn (2 at 3.33 and 1 at 3.38 Å)", "Bi": "3 Bi (1 at 3.02 and 2 at 3.08 Å) and 2 As at 3.32 Å [1 more As at 3.80 Å]", "As": "3 Sn (1 at 2.69 and 2 at 2.70 Å) and 2 Bi at 3.32 Å"}, "shortest_distances_of_other_pairs_Å": {"Sn–Bi": 3.93}, "lowest_mixture_of_other_formulas": [{"formula": "SnAs", "space_group": "I4mm", "share_of_atoms": 0.667, "formation_energy_eV_per_atom": -0.094, "structure_is_by_analogy": true}, {"formula": "Bi", "share_of_atoms": 0.333}], "energy_above_that_mixture_meV_per_atom": 95}, "notes_on_the_results": {"notes": ["Through its 3 As, Sn shares corners with 6 Sn (Sn–As–Sn 96 to 97°). That count leaves out Bi.", "The strongest bonds, judged by their lengths, form layers, and the shortest contact between those is Sn–Sn at 3.33 Å.", "Started from a learned potential's guess instead, DFT relaxes the crystal into another form, which isn't clearly lower.", "The formation energy is relative to grey Sn, rhombohedral Bi and grey As.", "No lower state came from starting with parallel or opposed spins."]}, "run_times": {"relaxation_and_ground_state": ["The learned potential PET-MAD, first guess at the structure, which DFT may not use (6 atoms): 13 s on 4 vCPUs (AMD EPYC).", "r²SCAN+rVV10 single point, 5 runs (6 atoms): from 8 s (192 k-points, light settings) to 13 s (60 k-points, spin-polarised) on 4 vCPUs (AMD EPYC), summing to 52 s.", "r²SCAN+rVV10 single point, 14 runs (spin-polarised, light settings): from 5 s (6 atoms, 192 k-points) to 12 s (12 atoms, 96 k-points) on 16 vCPUs (AMD EPYC), summing to 2.0 min.", "r²SCAN+rVV10 relaxation, 6 runs (6 atoms): from 6 s (98 k-points, 6 steps) to 32 s (540 k-points, 7 steps) on 16 vCPUs (AMD EPYC), summing to 2.1 min.", "r²SCAN+rVV10 single point with band energies (6 atoms, 300 k-points, bands at 365 k-points): 13 s on 16 vCPUs (AMD EPYC).", "r²SCAN+rVV10 single point with density of states (6 atoms, 98 k-points, 784-point k-mesh for the density of states): 10 s on 16 vCPUs (AMD EPYC).", "r²SCAN+rVV10+SOC single point with density of states (6 atoms, 98 k-points, 784-point k-mesh for the density of states): 20 s on 16 vCPUs (AMD EPYC).", "Together these used 82 vCPU-minutes."]}}